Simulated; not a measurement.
{"formula": "Sr3ErRhO6", "space_group": "R-3c", "property": "relaxed structure and formation energy", "method": {"name": "r²SCAN", "program": "our DFT code", "known_error": "On compounds of trivalent lanthanides with 4f in the core in our tests, it missed measured volumes by 1.5% and five formation enthalpies by 0.1 eV per atom on average. Its competing phases and elements may have used any of our builds. Put on one zero, their energies agreed within 0.13 meV per atom in nine of ten, but about one magnetic run in fifty ended in another state."}, "notes": ["A learned potential took the relaxation's first steps, and DFT finished it. No distortion of lower symmetry was looked for, except any that an order of spins or orbitals brings, so the crystal may be unstable against one.", "The hull is built from a list of measured and predicted phases of these elements, in the same method. Most of those were relaxed by a learned potential and then loosely by DFT, which in a few left the potential's cell as it was.", "Our list of phases has no other structure of this formula, so none was compared.", "Er is calculated as trivalent, with its 4f electrons held in the core, so their moment and levels are left out. Its PAW file is pslibrary's, regenerated with an added f projector that was set by agreement with VASP.", "Holding 4f in the core leaves false steps in formation energy from one lanthanide to the next. In our tests against measurement, and relative to La₂O₃, the sesquioxides in plain r²SCAN are bound too weakly by 0.4 eV for each Pr, 0.25 for Nd and 0.1 for Sm, and too strongly by up to 0.1 for Tb to Er and 0.2 for Tm. Gd's and Lu's, with 4f in the valence, are 0.15 and 0.2 too weak on that scale. The steps are smaller in alloys. The energy above the hull mostly cancels these steps. A frozen 4f shell overstates the lanthanides' contraction. In our r²SCAN tests against measured cells, insulators' volumes were typically 2% too large with Pr or Nd and 1 to 2% too small with Dy to Tm, against 0.5% too large with Y, La or Lu.", "The gap in r²SCAN is usually too narrow, but the 4f levels that are left out, above all Pr's and Tb's, can really lie inside a wide gap, and make the real one narrower still."], "structure": {"cell": {"a": 9.762, "c": 11.264}, "sites": [["Sr", "18e", 0.3694, 0, 0.25], ["Er", "6a", 0, 0, 0.25], ["Rh", "6b", 0, 0, 0], ["O", "36f", 0.022, 0.1778, 0.3863]], "relaxed_in": "r²SCAN", "before_relaxation": {"source": "a calculated one from the Materials Project", "space_group": "R-3c", "cell": {"a": 9.866, "c": 11.385}, "sites": [["Sr", "18e", 0.3687, 0, 0.25], ["Er", "6a", 0, 0, 0.25], ["Rh", "6b", 0, 0, 0], ["O", "36f", 0.0217, 0.1779, 0.3858]]}}, "values": {"formation_energy_eV_per_atom": -2.851, "energy_above_hull_meV_per_atom": 0, "band_gap_eV": 2.67, "gap_is_direct": false, "least_direct_gap_eV": 2.71, "density_g_per_cm3": 6.74, "volume_Å3_per_atom": 14.09, "magnetic_order_without_4f_moments": "none", "dimensions_of_bonding": 3, "is_polar": false, "nearest_neighbours_Å": {"Rh–O": 2.08, "Er–O": 2.25, "Sr–O": 2.51}, "neighbours": {"Sr": "8 O at 2.51 to 2.73 Å", "Er": "6 O at 2.25 Å [ErO₆ trigonal prism]", "Rh": "6 O at 2.08 Å [RhO₆ octahedron, angles 86 to 94°]", "O": "1 Rh at 2.08 Å, 1 Er at 2.25 Å and 4 Sr at 2.51 to 2.73 Å"}, "shortest_distances_of_other_pairs_Å": {"Er–Rh": 2.82, "Sr–Rh": 3.23, "Sr–Er": 3.61, "Sr–Sr": 3.62}, "lowest_mixture_of_other_formulas": [{"formula": "Sr4RhO6", "space_group": "R-3c", "share_of_atoms": 0.562, "formation_energy_eV_per_atom": -2.512, "structure_is_from": "the Materials Project"}, {"formula": "SrEr2O4", "space_group": "Pnma", "share_of_atoms": 0.318, "formation_energy_eV_per_atom": -3.706, "structure_is_from": "the Materials Project"}, {"formula": "Sr6Rh5O15", "space_group": "R32", "share_of_atoms": 0.099, "formation_energy_eV_per_atom": -1.992, "structure_is_from": "the Materials Project"}, {"formula": "Rh", "share_of_atoms": 0.021}], "energy_above_that_mixture_meV_per_atom": -63}, "notes_on_the_results": {"notes": ["Through its 8 O, Sr shares faces with 4 Sr and 2 Rh, edges with 4 Sr and 3 Er, and corners with 4 Sr, 2 Er and 2 Rh. Through its 6 O, Er shares faces with 2 Rh, edges with 9 Sr, and corners with 6 Sr. Through its 6 O, Rh shares faces with 6 Sr and 2 Er, and corners with 6 Sr.", "The formation energy is relative to fcc Sr (ferromagnetic in r²SCAN, unlike the real metal; the moments lower that metal by about 8 meV per Sr atom), hcp Er (taken without spin, though weak 5d moments would lower that metal by about 20 meV per atom in r²SCAN with 4f frozen), fcc Rh and O₂ molecules.", "The relaxed crystal is itself among the listed phases, one from the Materials Project, and the Materials Project or the COD lists a sample in its space group.", "No moments survive from a start with parallel spins.", "The band gap is indirect, from Γ to a point near k = (0.46, 0, 0.22). The least direct gap lies at Γ. Here k is in the reciprocal axes of the conventional cell."]}, "run_times": {"relaxation_and_ground_state": ["The learned potential PET-OMat, first guess at the structure, which DFT may not use (22 atoms): 9 s on 4 vCPUs (AMD EPYC).", "Our DFT code, r²SCAN single point, 2 runs (22 atoms): 22 s (32 k-points, spin-polarised) and 42 s (128 k-points) on 4 vCPUs (Intel Xeon).", "Our DFT code, r²SCAN relaxation (22 atoms, 32 k-points, 5 steps): 18 s on 4 vCPUs (Intel Xeon).", "Our DFT code, r²SCAN single point with band energies, 3 runs (22 atoms, 32 k-points): from 7 s (bands at 31 k-points) to 10 s (bands at 43 k-points) on 16 vCPUs (AMD EPYC), summing to 27 s.", "Together these used 13 vCPU-minutes."]}}